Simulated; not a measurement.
{"formula": "Y3Zr3NiTe2", "space_group": "P-62m", "property": "orbital make-up of the electronic states", "method": {"name": "r²SCAN, with Löwdin's projections of the states", "program": "our DFT code", "known_error": "In our tests on 61 crystals, our DFT code and VASP agreed within 0.05 eV on a centre and 1 point on a share nine times in ten, but another choice of orbitals often changes a share by 10 to 60% of itself, and typically moves a centre by 0.1 eV, or by 0.3 for an early metal's d and 0.7 for a metal's p."}, "notes": ["Our DFT code projects the states on free atoms' orbitals, made orthogonal by Löwdin's method, and our own script averages over energy, so counts and shares are approximate.", "A shell's centre is the mean energy of the middle 80% of its filled states, over all its element's atoms, and its marks are the means around their 10% and 90% points. Its count includes its share of the bonds, so a formally empty shell has one too.", "Energies are from the Fermi level, and states are counted down to −12 eV, or −17 for Y 4d, Zr 4d, Te 5s and Te 5p. A shell may have gaps between its marks, so its centre is a mean and needn't be a level. Weight in a distant band can pull a mark far out, and the centre too.", "Densities of states are of both spins, and are converged to about 5%, except beside narrow peaks and in dips. Those at the Fermi level are averaged over about 0.1 eV, so beside a steep edge they take in its tail.", "The rest of the states lies in shells that aren't named, such as most elements' outer s, or in no orbital, as between the atoms. Most metals' empty p shells aren't projected on, so their neighbours' counts and shares take in part of that weight.", "The d shell of Y is wide enough to take in part of the neighbours' states, so its weight in the filled states and at the Fermi level can be too high.", "These states are calculated without spin–orbit coupling, which would split Te 5p."], "structure": {"cell": {"a": 7.983, "c": 3.94}, "sites": [["Y", "3f", 0.3978, 0, 0], ["Zr", "3g", 0.7755, 0, 0.5], ["Ni", "1a", 0, 0, 0], ["Te", "2d", "1/3", "2/3", 0.5]], "relaxed_in": "r²SCAN", "starting_structure": "a calculated one from the Open Quantum Materials Database"}, "values": {"filled_shells": {"Y 4d": {"electrons_per_atom": 2.3, "centre_eV": -1.9, "lower_mark_eV": -6.4, "upper_mark_eV": -0.2}, "Zr 4d": {"electrons_per_atom": 3.1, "centre_eV": -1.39, "lower_mark_eV": -3.9, "upper_mark_eV": -0.2}, "Ni 3d": {"electrons_per_atom": 8.7, "centre_eV": -2.42, "lower_mark_eV": -2.8, "upper_mark_eV": -1.3}, "Te 5s": {"electrons_per_atom": 1.6, "centre_eV": -12.67, "lower_mark_eV": -13.0, "upper_mark_eV": -11.7}, "Te 5p": {"electrons_per_atom": 4.4, "centre_eV": -4.51, "lower_mark_eV": -5.5, "upper_mark_eV": -2.7}}, "states_at_the_fermi_level_per_eV_per_atom": 0.66, "mean_states_per_eV_per_atom_in_ranges_from_the_fermi_level": {"−1.5 to 0 eV": 0.93, "−0.3 to 0 eV": 0.98, "0 to 0.3 eV": 0.66, "0 to 1.5 eV": 0.75}, "shares_at_the_fermi_level_percent": {"Zr 4d": 44, "Y 4d": 37, "Ni 3d": 8, "Te 5p": 1, "the rest": 9}, "states_at_the_fermi_level_per_eV_per_atom_of_its_element": {"Y 4d": 0.74, "Zr 4d": 0.87, "Ni 3d": 0.5, "Te 5s": 0.003, "Te 5p": 0.031}}, "ground_state": {"method": "r²SCAN", "program": "our DFT code", "energy_above_hull_meV_per_atom": 57, "magnetic_order": "none"}, "notes_on_the_results": {"notes": ["Within 1.5 eV of the Fermi level the density of states, per eV and atom and averaged over about 0.1 eV, is highest (1.85) at −0.35 eV. It stays above half of that from −0.62 to −0.18 eV. Within 1.5 eV of the Fermi level it is lowest (0.28) at +1.15 eV."]}, "run_times": {"this_property": ["Our DFT code, r²SCAN single point with density of states (9 atoms, 225 k-points, 1,700-point k-mesh for the density of states): 30 s on 16 vCPUs (AMD EPYC)."]}}